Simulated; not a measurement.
{"formula": "GdVO3", "space_group": "Pnma", "property": "a calculation that gave no result", "of": {"calculation": "a search for hops corrected in HSE06", "settings": {"ion": "Gd", "by": "vacancy", "directions": 1}}, "method": {"name": "a search for hops corrected in HSE06, for the crystal as relaxed in r²SCAN+U (U = 1 eV on V)", "program": "dft"}, "notes": ["The remaining notes are on the crystal's structure and ground state.", "In our tests on oxides, the gap in r²SCAN with a U missed measured ones by 0.5 eV on average, and was about as often too wide as too narrow.", "r²SCAN+U can choose the wrong magnetic order, or give one to a crystal that really has none."], "structure": {"cell": {"a": 5.701, "b": 7.59, "c": 5.331}, "sites": [["Gd", "4c", 0.0675, 0.25, 0.4822], ["V", "4a", 0, 0, 0], ["O", "4c", 0.4626, 0.25, 0.6054], ["O", "8d", 0.1918, 0.5531, 0.6988]], "relaxed_in": "r²SCAN+U (U = 1 eV on V)", "starting_structure": "a calculated one from the Materials Project"}, "ground_state": {"method": "r²SCAN+U", "program": "dft", "energy_above_hull_meV_per_atom": 0, "magnetic_order": "ferrimagnetic"}, "notes_on_the_results": {"notes": ["No barrier is given for Gd by vacancies, since a calculation for HSE06's correction of the vacancy couldn't be completed. The search ran in the learned potential PET-OMat, in a supercell of 80 atoms that repeats every 10.7 Å, with the crystal's lattice held. The vacancy and its saddles were then relaxed again in a cell of 320 atoms (15.6 Å), whose energies are given. The potential has no notion of charge. Energies are counted from the vacancy's lowest form. The lowest hops are one of 3.88 Å, with its saddle at 2.95 eV; one of 4.03 Å along ⟨101⟩, at 2.98 eV; one of 3.78 Å along ⟨101⟩, at 3.76 eV. Of 5 candidate hops, 3 were followed to a saddle. As the potential relaxes them, without DFT, the hops that it followed to a saddle cross the crystal along b at 2.95 eV. That figure doesn't count as a value. Every barrier, place, length and energy so far, but the perfect crystal's, comes from structures that the learned potential relaxed and DFT didn't. r²SCAN+U by the DFT code ran first, and put the saddle that seems to limit the path at 3.23 eV, with no correction for the cell's size. That isn't HSE06's value. In DFT, the vacancy is made by removing Gd³⁺, against a uniform background charge, so no polaron goes with it. A real vacancy may take a lower charge than that. For such a defect a potential can be much farther from DFT than for a simple ion in a salt. In the supercell the potential has 3.30 eV for the saddle that limits its own easiest path, and on the same structures, with no atom moved, a second potential, MACE-MPA-0, has 3.03 eV."]}, "run_times": {"this_calculation": ["HSE06 single point, 2 runs (20 atoms, 18 k-points, spin-polarised): 4.6 to 6.1 min each on 16 vCPUs (AMD EPYC).", "HSE06 single point (79 atoms, 2×2×2 k-mesh, spin-polarised, charged cell): 4.1 h on 32 vCPUs (AMD EPYC).", "r²SCAN+U single point (20 atoms, 18 k-points, spin-polarised): 13 s on 4 vCPUs (AMD EPYC).", "r²SCAN+U single point, 14 runs (79 atoms, 8 k-points, spin-polarised, charged cell): 71 s to 5.4 min each on 16 vCPUs, summing to 35 min.", "The learned potential PET-OMat, relaxations and nudged elastic bands for a vacancy's hops, then single points of the smaller cell in MACE-MPA-0 (79 atoms, at least 3 paths, minima and saddles relaxed again with 319 atoms): 7.3 min on 16 vCPUs (AMD EPYC).", "The learned potential PET-OMat, finite-difference Hessian to precondition DFT's steps, 2 runs (79 atoms): 56 to 58 s each on 4 vCPUs (AMD EPYC).", "HSE06 single point, with its SCF unconverged, 4 runs (79 atoms, 2×2×2 k-mesh, spin-polarised, charged cell): 28 to 40 min each on 32 vCPUs (AMD EPYC), summing to 2.3 h.", "Together these used 218 vCPU-hours."]}}